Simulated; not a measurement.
{"formula": "TlNiFe2Cl8", "space_group": "Cm", "property": "magnetic ground state among collinear orders", "method": {"name": "r²SCAN+U+rVV10 (U = 2.4 eV on Ni and 2.5 eV on Fe)", "program": "dft", "known_error": "On oxides and halides with a U in our tests, it told rightly whether a magnet has a net moment or is an antiferromagnet in 158 of 184, missed measured ordered moments by 0.3 μB on average, and gave an order to 10 of 11 that really have none. Its competing phases and elements may have used any of our builds. Put on one zero, their energies agreed within 0.13 meV per atom in nine of ten, but about one magnetic run in fifty ended in another state."}, "notes": ["The moments are spins alone, and a site's is that within a sphere whose radius is about 0.4 of its atom's shortest bond.", "A label such as Fe1 counts that element's sites, in the structure's order.", "The values with spin–orbit coupling rest on a further run, with no atom moved and the spins started along c. All the others leave it out.", "In our tests on five chlorides and bromides, the gap in r²SCAN with a U was up to 1.5 eV too narrow.", "With a U, an order of the d orbitals can distort a crystal far more than it really does."], "caution": "Some of these results are doubtful; see the notes after them.", "structure": {"cell": {"a": 9.976, "b": 6.924, "c": 8.893, "beta": 98.55}, "sites": [["Tl", "2a", 0, 0, 0], ["Ni", "2a", 0.0191, 0, 0.4794], ["Fe", "2a", 0.4164, 0, 0.6891], ["Fe", "2a", 0.6514, 0, 0.2739], ["Cl", "2a", 0.2622, 0, 0.4818], ["Cl", "2a", 0.3364, 0, 0.9038], ["Cl", "2a", 0.6981, 0, 0.0336], ["Cl", "2a", 0.7892, 0, 0.5042], ["Cl", "4b", 0.0534, 0.2446, 0.6848], ["Cl", "4b", 0.4934, 0.2564, 0.2895]], "relaxed_in": "r²SCAN+U+rVV10 (U = 2.4 eV on Ni and 2.5 eV on Fe)", "starting_structure": "a calculated one from the Alexandria database"}, "values": {"magnetic_order": "ferrimagnetic", "kind_of_order_is_decided_in_this_method": false, "net_moment_μB_per_formula_unit": 7.0, "magnetisation_T": 0.27, "site_moments_μB": {"Ni": -1.64, "Fe1": 3.87, "Fe2": 3.46, "Cl1": 0.11, "Cl2": 0.17, "Cl3": 0.05, "Cl5": 0.1}, "with_spin_orbit": {"sizes_of_spin_moments_μB": {"Ni": 1.64, "Fe": {"from": 3.46, "to": 3.86}, "Cl": {"from": 0.0, "to": 0.17}}, "net_spin_moment_μB_per_formula_unit": 7.0}, "without_it_on_the_same_k_points": {"sizes_of_spin_moments_μB": {"Ni": 1.64, "Fe": {"from": 3.46, "to": 3.87}, "Cl": {"from": 0.0, "to": 0.17}}, "net_spin_moment_μB_per_formula_unit": 7.0}, "list_of_orders": [{"order": "the ground state's order (spins opposed in all of the Fe2–Ni pairs at 3.85 Å, all of the Fe1–Ni pairs at 4.13 Å, all of the Fe2–Ni pairs at 4.20 Å and none of the Fe1–Fe2 pairs at 5.39 Å)", "energy_meV_per_magnetic_atom": -38}, {"order": "spins opposed in all of the Fe2–Ni pairs at 3.85 Å, all of the Fe1–Ni pairs at 4.13 Å, all of the Fe2–Ni pairs at 4.20 Å and all of the Fe1–Fe2 pairs at 5.39 Å", "energy_meV_per_magnetic_atom": -38}, {"order": "spins opposed in all of the Fe2–Ni pairs at 3.85 Å, 2/3 of the Fe1–Ni pairs at 4.13 Å, none of the Fe2–Ni pairs at 4.20 Å and none of the Fe1–Fe2 pairs at 5.39 Å", "energy_meV_per_magnetic_atom": -29}, {"order": "parallel spins", "energy_meV_per_magnetic_atom": 0}]}, "ground_state": {"method": "r²SCAN+U+rVV10", "program": "dft", "energy_above_hull_meV_per_atom": 77}, "notes_on_the_results": {"notes": ["By their coarse meshes of k-points, the list's energies can be several meV off.", "The crystal's relaxation began in space group C2/m with 12 atoms in the primitive cell, and didn't keep that symmetry.", "The magnetic order is undecided, since the lowest states are too close to rank with confidence. One of them has opposed spins and no net moment, and the values are for another. Spins are opposed in all of the Fe2–Ni pairs at 3.85 Å and in all of the Fe1–Ni pairs at 4.13 Å.", "This is the lowest state found from 33 collinear starts. The list's distances and energies, per Ni or Fe atom, are from rougher runs with fewer k-points, on the structure relaxed from parallel spins. With the two compared states relaxed and with the full k-points, this state lies 40 meV per Ni or Fe atom below parallel spins. The list leaves out further states, from −29 up.", "The electrons with a U may settle in several states, and this is the lowest that a search found in this cell. The orbitals with a U have less symmetry than the starting structure, and the atoms were free to follow."]}}